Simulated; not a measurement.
{"formula": "Cs2TlCa2F7", "space_group": "I4/mmm", "property": "band gap", "method": {"name": "HSE06, without phonons or spin–orbit coupling, but for the values that name the coupling", "program": "dft", "known_error": "In our tests on ten halides of Tl or Pb, HSE06 without spin–orbit coupling missed the measured gap by 0.3 eV on average, either way."}, "notes": ["The change that spin–orbit coupling makes to the gap is from HSE06 made self-consistent with it.", "In our tests on five halides of Tl or Pb, HSE06's gap with the coupling was 0.4 to 1.0 eV narrower than the measured one.", "Coordinates of k are in the reciprocal axes of the conventional cell."], "structure": {"cell": {"a": 4.47, "c": 23.73}, "sites": [["Cs", "4e", 0, 0, 0.1863], ["Tl", "2a", 0, 0, 0], ["Ca", "4e", 0, 0, 0.4064], ["F", "2b", 0, 0, 0.5], ["F", "4e", 0, 0, 0.3115], ["F", "8g", 0, 0.5, 0.0922]], "relaxed_in": "r²SCAN", "starting_structure": "a calculated one from the Alexandria database"}, "values": {"band_gap_eV": 6.4, "gap_type": "direct", "valence_top_at": "zone-boundary point k = (0.5, 0, 0.5)", "conduction_bottom_at": "zone-boundary point k = (0.5, 0, 0.5)", "least_direct_gap_eV": 6.4, "band_gap_with_spin_orbit_eV": 6.05, "least_direct_gap_with_spin_orbit_eV": 6.05}, "ground_state": {"method": "r²SCAN", "program": "dft", "energy_above_hull_meV_per_atom": 36, "band_gap_eV": 5.6, "band_gap_with_spin_orbit_eV": 5.22, "magnetic_order": "none"}, "run_times": {"this_property": ["HSE06 single point with band energies, 2 runs (12 atoms, 25 k-points): 7 s (bands at 4 k-points) and 9 s (bands at 2 k-points) on 16 vCPUs.", "HSE06+SOC single point with band energies (12 atoms, 25 k-points, bands at 2 k-points): 2.1 min on 16 vCPUs (Intel Xeon).", "Together these used 38 vCPU-minutes."]}}